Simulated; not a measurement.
{"formula": "MnCo2GaC", "space_group": "P4/mmm", "property": "Bader charges", "method": {"name": "r²SCAN, with Bader's analysis of the density", "program": "our DFT code", "known_error": "In our tests on over 100 crystals, our DFT code's and VASP's mean charges of an element differed by 0.01 e in the median, and by about 0.3 e at most, in perchlorates, where our DFT code's match a calculation with all the electrons."}, "notes": ["A Bader charge is not an oxidation state: in a salt it's usually smaller, and in an alloy it also counts how the atoms share the space.", "Our own script averages the atoms' charges, and gives any maximum of the density on a bond between two like atoms of a non-metal or metalloid to those atoms.", "Electrons between the atoms, as in an electride, count as an atom's unless the density has a maximum there.", "The remaining notes are on the crystal's structure and ground state.", "r²SCAN puts the magnetic metals Cr, Fe and Co too low in energy beside many of their compounds, so one that has been made can seem unstable, most of all where that element is among its competing phases.", "r²SCAN can give a metal moments that are too large, or that the real one lacks, and can choose the wrong order."], "caution": "The crystal's structure or ground state is in some doubt; see the notes after the results.", "structure": {"cell": {"a": 3.795, "c": 3.848}, "sites": [["Mn", "1a", 0, 0, 0], ["Co", "2e", 0, 0.5, 0.5], ["Ga", "1c", 0.5, 0.5, 0], ["C", "1b", 0, 0, 0.5]], "relaxed_in": "r²SCAN", "starting_structure": "a calculated one from the Alexandria database"}, "values": {"mean_charges_e": {"Mn": 0.72, "Co": 0.29, "Ga": 0.06, "C": -1.36}, "mean_basin_volumes_Å3": {"Mn": 10.3, "Co": 11.0, "Ga": 14.4, "C": 8.7}}, "ground_state": {"method": "r²SCAN", "program": "our DFT code", "energy_above_hull_meV_per_atom": 160, "magnetic_order": "antiferromagnetic"}, "notes_on_the_results": {"notes": ["The remaining notes are on the crystal's structure and ground state.", "In its magnetic order, a distortion strains the crystal by up to 2.3%, which is averaged out in the structure that is given."]}, "run_times": {"this_property": ["Our DFT code, r²SCAN single point with Bader charges (10 atoms, 800 k-points, spin-polarised): 27 s on 16 vCPUs (AMD EPYC)."]}}